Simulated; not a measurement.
{"material": "amorphous SiO₂/largely crystalline HfO₂ with an oxide layer of 50% B and 50% Mo", "family": "dipole layers between amorphous silica and largely crystalline hafnia", "design": {"dopant": "Mo", "codopant": "B", "share": 50}, "added_cations_1e14_per_cm2": {"B": 3.63, "Mo": 3.63}, "method": "Learned potentials made this structure. NEP89 quenched the two films, and PET-MAD relaxed them, and then, with every mass set to 25 u, melted the middle of the stack at 5000 K, held it at 3200 K for 4.5 ps, cooled it to 1400 K in 9 ps and then to 100 K, and relaxed it. r²SCAN at 500 eV (PAW, Γ point, dipole correction) then relaxed it for up to 12 steps, towards 0.12 eV/Å. Atoms tagged 0 stayed where the potentials put them, and those tagged 2 moved as one body. The undoped stacks' and crystalline oxides' values were calculated beforehand in the DFT code, with the same PAW files. A threshold shift is the vacuum step of a blank, which is the same stack with a layer of HfO₂, less this stack's.", "check_against_measurements": "This method missed its check: for six elements, differences between mean shifts were 0.32 V off, where 0.25 was allowed and predicting no change gives 0.44. That supports a large change's direction, and not its size. The other quantities are unchecked. No measured shift was compared for B. No measured shift was compared for Mo.", "limits": "There is no silicon channel, gate metal or fixed charge, and the layer was put at the interface by hand. The potentials have no explicit long-range electrostatics. PET-MAD's energies favour large dipoles more than r²SCAN's do, so it probably exaggerates differences between layers. The slab's free faces can set its gap. The melt's height is fixed by an assumed volume for each oxide, which the added thickness mostly repeats.", "note": "This is one small glass. Its step scatters from glass to glass by 0.6 to 1.2 V, depending on the layer, so only the mean of many is a prediction. A state's shares are as the DFT code divides it among the atoms, and another division would give other shares.", "zero_of_the_shifts": "The blank only adds HfO₂ to HfO₂, which should shift nothing, yet its vacuum step lies 0.26 ± 0.05 V from that of the stack with no layer, for an unknown cause. So the zero of these shifts is unsure by about that much, and those from the blank were mostly more negative than the measured ones. This layer's mean shift is negative from the blank and positive from the stack with no layer, so the calculation doesn't show which way it moves a threshold.", "threshold_shift_of_all_cells_V": {"mean": -0.224, "standard_error": 0.072, "cells": 122, "mean_from_the_stack_with_no_layer": 0.048}, "r2SCAN": {"vacuum_step_hafnia_less_silica_eV": -1.771, "slab_gap_eV": 2.344, "highest_filled_state_shares": {"O": 0.94, "Si": 0.0, "Hf": 0.02, "B": 0.03, "Mo": 0.01}, "lowest_empty_state_shares": {"O": 0.36, "Si": 0.0, "Hf": 0.05, "B": 0.0, "Mo": 0.59}, "threshold_shift_V": 0.82, "largest_force_left_eV_per_angstrom": 0.089, "dopants": {"B": {"effective_coordination_number": 3.47, "oxygen_bond_angstrom": 1.431, "share_of_its_oxygens_on_Si": 0.0, "share_of_its_oxygens_on_Hf": 1.0}, "Mo": {"effective_coordination_number": 4.18, "oxygen_bond_angstrom": 1.801, "share_of_its_oxygens_on_Si": 0.0, "share_of_its_oxygens_on_Hf": 0.84}}, "Si_O_Si_bridges": 48, "oxygens_on_one_Si": 0, "O_O_bonds": 0}, "structure_from_the_learned_potentials": {"cell_angstrom": [10.5, 10.5, 30.0], "elements": "O O O O Si O O Si O O O Si O O Si O O Si O O O O O O O O O O Si O Si O Si O O Si O Si O O O O Si O Si O O Si O O Si Si Si O O Si O O O O O Si Si O Si Si O Si Si Si O O O O O O O O O O Hf Hf Hf Hf Hf O Hf O O Hf Hf O O O O O O O O Hf O O O Hf Hf O Hf O O Hf Hf O Hf O O Hf O O O O O O Hf O O Hf Hf Hf O O Hf Hf Hf O Hf O O O O O O O O O B B O B O Mo O O Mo O O Mo O O O O O O O O O O O O Mo B", "tags": "01000010101100001000110010110110011101110110101010101000111111100011011021212121222121112212122222112212122111122221211112211211211122221111122111111111111111111111111111", "positions_angstrom": [[1.927, 1.31, 7.787], [8.385, 8.211, 12.273], [3.949, 4.829, 6.016], [0.362, 1.265, 5.666], [1.901, 1.433, 6.154], [4.692, 8.739, 5.532], [6.693, 6.206, 12.482], [2.369, 4.428, 6.146], [1.217, 1.356, 12.211], [0.579, 6.617, 7.59], [0.979, 6.488, 11.81], [5.565, 5.301, 11.75], [9.398, 4.539, 7.367], [5.057, 4.369, 8.216], [8.849, 8.543, 6.212], [2.846, 0.21, 5.64], [1.015, 9.13, 12.101], [0.757, 1.27, 8.903], [10.086, 7.746, 5.49], [2.122, 8.178, 6.011], [9.403, 0.178, 11.998], [9.073, 5.549, 11.898], [7.41, 8.107, 5.579], [7.438, 3.297, 8.592], [5.333, 2.584, 10.118], [5.612, 6.641, 6.825], [4.951, 7.835, 9.563], [2.54, 7.899, 10.36], [5.364, 5.053, 6.786], [0.593, 3.919, 12.021], [4.512, 2.647, 11.521], [6.166, 9.104, 7.65], [8.04, 3.655, 7.115], [2.987, 3.082, 11.278], [0.062, 5.136, 9.702], [8.889, 8.168, 9.379], [9.86, 1.13, 8.099], [0.473, 0.063, 11.598], [4.565, 1.151, 12.123], [0.849, 2.569, 9.85], [2.357, 2.89, 5.592], [8.262, 9.541, 9.975], [8.015, 6.738, 11.674], [6.804, 4.389, 6.304], [1.43, 2.723, 11.365], [1.598, 4.3, 7.601], [4.443, 8.95, 11.885], [5.981, 8.136, 6.342], [6.759, 10.316, 11.99], [1.528, 5.65, 5.391], [5.226, 10.315, 11.477], [9.491, 1.085, 6.512], [6.068, 3.763, 9.31], [8.904, 10.156, 6.06], [3.611, 9.394, 7.838], [0.962, 7.053, 6.072], [5.154, 3.867, 12.411], [10.399, 7.996, 9.953], [7.982, 6.985, 10.046], [0.802, 0.061, 9.984], [6.323, 4.944, 10.367], [8.183, 9.694, 11.6], [4.043, 7.708, 10.9], [8.875, 8.168, 7.786], [4.966, 9.235, 8.729], [0.256, 5.11, 8.105], [4.261, 6.249, 11.567], [0.049, 5.264, 11.331], [3.306, 9.262, 6.238], [1.088, 7.897, 11.045], [5.146, 10.396, 9.835], [8.444, 2.309, 6.292], [2.526, 6.633, 24.547], [1.466, 8.547, 19.258], [2.522, 1.384, 24.55], [4.455, 4.912, 15.02], [6.024, 9.073, 24.606], [2.354, 2.626, 20.484], [4.271, 1.423, 22.596], [4.86, 2.523, 16.418], [9.525, 5.262, 23.075], [4.275, 2.677, 24.18], [0.776, 7.925, 24.177], [6.05, 6.266, 15.439], [7.773, 7.926, 24.177], [2.391, 0.655, 17.507], [5.859, 4.407, 19.336], [9.963, 2.701, 15.472], [7.774, 1.426, 22.595], [0.775, 2.675, 24.178], [0.681, 1.442, 20.262], [2.525, 9.074, 24.609], [4.297, 3.194, 19.043], [0.776, 4.147, 22.789], [0.77, 1.425, 22.594], [2.525, 3.825, 24.607], [9.523, 6.63, 24.548], [7.772, 6.676, 22.593], [6.069, 5.682, 20.905], [0.902, 6.955, 20.523], [6.023, 6.632, 24.547], [9.525, 3.821, 24.601], [2.595, 8.089, 21.145], [2.527, 0.012, 23.08], [1.026, 1.876, 16.629], [6.024, 1.384, 24.55], [6.024, 5.262, 23.076], [7.733, 3.573, 19.233], [9.518, 5.682, 20.893], [7.976, 7.266, 20.555], [9.604, 4.384, 19.198], [7.774, 9.399, 22.79], [6.024, 0.012, 23.08], [9.525, 9.07, 24.601], [6.025, 3.824, 24.604], [7.763, 1.976, 20.567], [4.272, 6.674, 22.59], [7.59, 6.968, 16.554], [5.938, 2.825, 20.828], [2.468, 10.498, 20.646], [5.966, 0.27, 20.972], [4.274, 4.147, 22.79], [4.274, 7.924, 24.177], [2.357, 2.471, 15.107], [8.174, 9.142, 19.534], [7.775, 2.677, 24.178], [4.266, 1.648, 20.396], [2.576, 4.334, 19.279], [4.274, 9.397, 22.791], [2.507, 5.525, 20.992], [3.854, 9.724, 17.303], [4.347, 7.105, 20.506], [9.526, 0.012, 23.078], [0.778, 9.398, 22.791], [2.525, 5.262, 23.077], [7.774, 4.148, 22.788], [0.528, 2.692, 18.492], [6.128, 8.171, 20.313], [8.076, 6.232, 18.846], [9.358, 0.25, 20.993], [9.82, 8.322, 20.708], [9.525, 1.38, 24.55], [0.774, 6.673, 22.593], [7.468, 0.864, 18.912], [9.469, 9.629, 20.047], [2.584, 9.088, 20.077], [0.055, 0.133, 16.45], [4.956, 8.461, 15.295], [2.587, 4.092, 17.197], [9.22, 4.366, 15.458], [7.515, 4.673, 14.952], [9.393, 4.715, 17.21], [6.392, 9.928, 19.226], [5.789, 7.914, 14.356], [4.137, 5.722, 19.091], [0.636, 9.232, 17.505], [4.5, 9.743, 15.43], [6.325, 5.303, 17.521], [2.147, 8.656, 16.757], [6.003, 9.235, 17.7], [10.245, 5.395, 14.606], [9.688, 2.806, 20.628], [4.641, 7.555, 16.321], [0.863, 5.504, 19.062], [4.802, 0.557, 18.782], [10.038, 7.978, 17.356], [3.804, 8.784, 19.3], [10.372, 10.301, 19.088], [3.644, 3.53, 15.835], [7.392, 6.199, 17.62]]}, "structure_after_r2SCAN": {"cell_angstrom": [10.5, 10.5, 30.0], "elements": "O O O O Si O O Si O O O Si O O Si O O Si O O O O O O O O O O Si O Si O Si O O Si O Si O O O O Si O Si O O Si O O Si Si Si O O Si O O O O O Si Si O Si Si O Si Si Si O O O O O O O O O O Hf Hf Hf Hf Hf O Hf O O Hf Hf O O O O O O O O Hf O O O Hf Hf O Hf O O Hf Hf O Hf O O Hf O O O O O O Hf O O Hf Hf Hf O O Hf Hf Hf O Hf O O O O O O O O O B B O B O Mo O O Mo O O Mo O O O O O O O O O O O O Mo B", "tags": "01000010101100001000110010110110011101110110101010101000111111100011011021212121222121112212122222112212122111122221211112211211211122221111122111111111111111111111111111", "positions_angstrom": [[1.927, 1.31, 7.787], [8.408, 8.258, 12.256], [3.949, 4.829, 6.016], [0.362, 1.265, 5.666], [1.901, 1.433, 6.154], [4.692, 8.739, 5.532], [6.697, 6.3, 12.477], [2.369, 4.428, 6.146], [1.253, 1.373, 12.205], [0.579, 6.617, 7.59], [1.024, 6.49, 11.766], [5.577, 5.344, 11.778], [9.398, 4.539, 7.367], [5.057, 4.369, 8.216], [8.849, 8.543, 6.212], [2.846, 0.21, 5.64], [1.013, 9.141, 12.106], [0.757, 1.27, 8.903], [10.086, 7.746, 5.49], [2.122, 8.178, 6.011], [9.424, 0.218, 11.99], [9.108, 5.603, 11.935], [7.41, 8.107, 5.579], [7.438, 3.297, 8.592], [5.344, 2.624, 10.155], [5.612, 6.641, 6.825], [4.974, 7.844, 9.576], [2.569, 7.954, 10.372], [5.364, 5.053, 6.786], [0.587, 3.932, 12.015], [4.521, 2.688, 11.553], [6.166, 9.104, 7.65], [8.04, 3.655, 7.115], [2.998, 3.133, 11.302], [0.042, 5.134, 9.697], [8.916, 8.184, 9.376], [9.86, 1.13, 8.099], [0.494, 0.082, 11.602], [4.567, 1.181, 12.126], [0.87, 2.573, 9.848], [2.357, 2.89, 5.592], [8.294, 9.558, 9.961], [8.042, 6.782, 11.668], [6.804, 4.389, 6.304], [1.445, 2.744, 11.361], [1.598, 4.3, 7.601], [4.491, 8.975, 11.898], [5.981, 8.136, 6.342], [6.786, 10.396, 11.922], [1.528, 5.65, 5.391], [5.241, 10.357, 11.465], [9.491, 1.085, 6.512], [6.077, 3.786, 9.321], [8.904, 10.156, 6.06], [3.611, 9.394, 7.838], [0.962, 7.053, 6.072], [5.167, 3.912, 12.46], [10.428, 8.01, 9.942], [8.011, 6.996, 10.043], [0.817, 0.067, 9.988], [6.325, 4.968, 10.392], [8.203, 9.743, 11.58], [4.068, 7.74, 10.914], [8.875, 8.168, 7.786], [4.966, 9.235, 8.729], [0.256, 5.11, 8.105], [4.27, 6.281, 11.587], [0.064, 5.281, 11.316], [3.306, 9.262, 6.238], [1.111, 7.92, 11.039], [5.122, 10.412, 9.824], [8.444, 2.309, 6.292], [3.042, 7.584, 24.5], [1.976, 9.46, 19.208], [3.038, 2.335, 24.503], [4.994, 5.69, 14.949], [6.54, 10.024, 24.559], [2.871, 3.558, 20.421], [4.787, 2.374, 22.549], [5.486, 3.358, 16.393], [10.041, 6.213, 23.029], [4.79, 3.627, 24.133], [1.291, 8.876, 24.131], [6.576, 7.078, 15.353], [8.289, 8.877, 24.13], [2.913, 1.56, 17.507], [6.393, 5.327, 19.297], [10.667, 3.746, 15.388], [8.289, 2.377, 22.548], [1.29, 3.626, 24.132], [1.192, 2.368, 20.213], [3.041, 10.025, 24.562], [4.828, 4.115, 18.994], [1.292, 5.098, 22.743], [1.286, 2.376, 22.547], [3.04, 4.776, 24.56], [10.039, 7.581, 24.501], [8.287, 7.626, 22.546], [6.582, 6.626, 20.858], [1.416, 7.884, 20.467], [6.538, 7.583, 24.501], [10.04, 4.772, 24.554], [3.107, 9.017, 21.114], [3.042, 0.963, 23.034], [1.615, 2.831, 16.601], [6.54, 2.334, 24.503], [6.54, 6.213, 23.03], [8.26, 4.485, 19.206], [10.031, 6.616, 20.843], [8.482, 8.193, 20.499], [10.128, 5.284, 19.168], [8.29, 10.35, 22.743], [6.54, 0.963, 23.033], [10.041, 10.021, 24.554], [6.541, 4.775, 24.558], [8.278, 2.884, 20.515], [4.788, 7.624, 22.544], [8.098, 7.838, 16.479], [6.454, 3.752, 20.772], [2.986, 11.416, 20.59], [6.512, 1.213, 20.922], [4.79, 5.098, 22.743], [4.79, 8.875, 24.131], [3.017, 3.193, 15.024], [8.693, 10.059, 19.494], [8.29, 3.627, 24.131], [4.778, 2.58, 20.344], [3.105, 5.251, 19.205], [4.79, 10.348, 22.744], [3.04, 6.457, 20.93], [4.363, 10.6, 17.26], [4.848, 8.022, 20.452], [10.042, 0.963, 23.031], [1.294, 10.349, 22.744], [3.04, 6.212, 23.03], [8.29, 5.099, 22.742], [1.018, 3.595, 18.468], [6.632, 9.117, 20.264], [8.542, 7.151, 18.801], [9.859, 1.173, 20.948], [10.34, 9.248, 20.673], [10.04, 2.331, 24.504], [1.289, 7.624, 22.546], [7.99, 1.781, 18.845], [9.978, 10.549, 20.006], [3.088, 9.999, 20.033], [0.591, 1.107, 16.408], [5.476, 9.268, 15.261], [3.068, 4.764, 17.114], [9.822, 5.359, 15.418], [8.12, 5.582, 14.869], [9.891, 5.626, 17.189], [6.91, 10.856, 19.175], [6.273, 8.712, 14.284], [4.657, 6.634, 19.03], [1.148, 10.2, 17.456], [5.029, 10.556, 15.396], [6.848, 6.159, 17.453], [2.651, 9.58, 16.706], [6.519, 10.144, 17.658], [10.809, 6.485, 14.656], [10.203, 3.724, 20.612], [5.196, 8.37, 16.296], [1.385, 6.409, 19.015], [5.31, 1.454, 18.752], [10.519, 8.977, 17.31], [4.299, 9.674, 19.241], [10.882, 11.227, 19.049], [4.233, 4.291, 15.769], [7.892, 7.087, 17.556]]}, "run_times": ["melt and quench of 2 cells with the learned potential PET-MAD, 64 runs (170 atoms): 2,168 to 5,358 s each on 4 vCPUs (AMD EPYC, Intel Xeon).", "r²SCAN relaxation, 128 runs (170 atoms): 112 to 1,341 s each on 16 vCPUs (AMD EPYC, Intel Xeon).", "HSE06 single point, 4 runs (170 atoms): 652 to 922 s each on 16 vCPUs (AMD EPYC, Intel Xeon)."]}